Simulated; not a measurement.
{"formula": "Sr2PdPt3Ga4", "space_group": "P-4m2", "property": "relaxed structure and formation energy", "method": {"name": "r²SCAN", "program": "our DFT code", "known_error": "On alloys and other crystals with few anions or none in our tests, it missed measured formation enthalpies by 0.05 eV per atom and volumes by 1.5% on average. Its competing phases and elements may have used any of our builds. Put on one zero, their energies agreed within 0.13 meV per atom in nine of ten, but about one magnetic run in fifty ended in another state."}, "notes": ["A learned potential took the relaxation's first steps, and DFT finished it. No distortion of lower symmetry was looked for, except any that an order of spins or orbitals brings, so the crystal may be unstable against one.", "The values with spin–orbit coupling rest on a further run, with no atom moved. All the others leave it out. In our tests on six compounds, our DFT code and VASP differed by 0.01 eV per atom on average in the coupling's effect on the formation energy.", "The hull is built from a list of measured and predicted phases of these elements, in the same method. Most of those were relaxed by a learned potential and then loosely by DFT, which in a few left the potential's cell as it was.", "In our tests the cohesive energies of 22 transition metals missed by 0.4 eV per atom on average, and a compound carries its elements' errors in proportion.", "The states at the Fermi level are averaged over about 0.1 eV.", "A label such as Pt1 counts that element's sites, in the structure's order.", "The formation energy is relative to fcc Sr (ferromagnetic in r²SCAN, unlike the real metal; the moments lower that metal by about 8 meV per Sr atom), fcc Pd (ferromagnetic in r²SCAN, unlike the real metal; the moments lower that metal by about 10 meV per Pd atom), fcc Pt and α-Ga.", "Our list of phases has no other structure of this formula, so none was compared."], "values": {"formation_energy_eV_per_atom": -0.914, "energy_above_hull_meV_per_atom": 0, "cohesive_energy_eV_per_atom": 4.52, "band_gap_eV": 0.0, "states_at_fermi_level_per_eV_per_atom": 0.46, "unenhanced_sommerfeld_coefficient_mJ_per_K2_per_mol_of_atoms": 1.09, "density_g_per_cm3": 9.61, "volume_Å3_per_atom": 19.79, "magnetic_order": "none", "formation_energy_with_spin_orbit_eV_per_atom": -0.895, "band_gap_with_spin_orbit_eV": 0.0, "states_at_fermi_level_with_spin_orbit_per_eV_per_atom": 0.44, "dimensions_of_bonding": 3, "is_polar": false, "nearest_neighbours_Å": {"Pt–Ga": 2.52, "Pd–Ga": 2.53, "Sr–Pd": 3.34}, "neighbours": {"Sr": "2 Pd at 3.34 Å, 6 Pt (2 at 3.34 and 4 at 3.37 Å) and 8 Ga at 3.38 Å", "Pd": "4 Ga at 2.53 Å, 4 Pt at 3.13 Å and 4 Sr at 3.34 Å [distorted cuboctahedron]", "Pt1": "4 Ga at 2.53 Å, 4 Pd at 3.13 Å and 4 Sr at 3.34 Å [distorted cuboctahedron]", "Pt2": "5 Ga (1 at 2.52 and 4 at 2.56 Å) and 4 Sr at 3.37 Å", "Ga1 and Ga2": "4 Pt at 2.56 Å, 4 Ga at 3.13 Å and 4 Sr at 3.38 Å", "Ga3": "3 Pt (1 at 2.52 and 2 at 2.53 Å), 2 Pd at 2.53 Å and 4 Sr at 3.38 Å"}, "lowest_mixture_of_other_formulas": [{"formula": "SrPt2Ga2", "space_group": "P4/nmm", "share_of_atoms": 0.5, "formation_energy_eV_per_atom": -0.935, "structure_is_from": "Alexandria"}, {"formula": "SrPdPtGa2", "space_group": "P4/nmm", "share_of_atoms": 0.5, "formation_energy_eV_per_atom": -0.874, "structure_is_from": "OQMD"}], "energy_above_that_mixture_meV_per_atom": -9}, "structure": {"cell": {"a": 4.427, "c": 10.097}, "sites": [["Sr", "2g", 0, 0.5, 0.2472], ["Pd", "1a", 0, 0, 0], ["Pt", "1b", 0.5, 0.5, 0], ["Pt", "2g", 0, 0.5, 0.6283], ["Ga", "1c", 0.5, 0.5, 0.5], ["Ga", "1d", 0, 0, 0.5], ["Ga", "2g", 0, 0.5, 0.8779]], "relaxed_in": "r²SCAN", "before_relaxation": {"source": "a calculated one from the Alexandria database", "space_group": "P-4m2", "cell": {"a": 4.468, "c": 10.188}, "sites": [["Sr", "2g", 0, 0.5, 0.2464], ["Pd", "1a", 0, 0, 0], ["Pt", "1b", 0.5, 0.5, 0], ["Pt", "2g", 0, 0.5, 0.6282], ["Ga", "1c", 0.5, 0.5, 0.5], ["Ga", "1d", 0, 0, 0.5], ["Ga", "2g", 0, 0.5, 0.8776]]}}, "notes_on_the_results": {"notes": ["The relaxed crystal is itself among the listed phases, one from Alexandria.", "No lower state came from starting with parallel spins."]}, "run_times": {"relaxation_and_ground_state": ["The learned potential PET-MAD, first guess at the structure, which DFT may not use (10 atoms): 11 s on 4 vCPUs (AMD EPYC).", "Our DFT code, r²SCAN single point, 5 runs (10 atoms): from 11 s (192 k-points, light settings) to 25 s (192 k-points, spin-polarised, light settings) on 4 vCPUs (AMD EPYC), summing to 97 s.", "Our DFT code, r²SCAN relaxation, 2 runs (10 atoms, 5 steps): 13 s (196 k-points) and 16 s (432 k-points) on 16 vCPUs (AMD EPYC).", "Our DFT code, r²SCAN single point with band energies (10 atoms, 256 k-points, bands at 115 k-points): 16 s on 16 vCPUs (AMD EPYC).", "Our DFT code, r²SCAN single point with density of states (10 atoms, 147 k-points, 1,176-point k-mesh for the density of states): 16 s on 16 vCPUs (AMD EPYC).", "Our DFT code, r²SCAN+SOC single point with density of states (10 atoms, 147 k-points, 1,176-point k-mesh for the density of states): 46 s on 16 vCPUs (AMD EPYC).", "Together these used 36 vCPU-minutes."]}}